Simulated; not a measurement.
{"formula": "SrCu2Ga", "space_group": "Pmmn", "property": "electric field gradients and quadrupole couplings", "method": {"name": "r²SCAN", "program": "dft", "known_error": "In our tests on 74 crystals, 83 quadrupole couplings of various elements lay typically 10% from the measured ones, and within 25% four times in five, though small ones can be far off."}, "notes": ["The gradients are for atoms at rest. Vzz is the tensor's principal value of largest size. A coupling is the size of eQVzz/h, for the isotope's tabulated quadrupole moment Q (Stone, IAEA, INDC(NDS)-0833, 2021)."], "caution": "Some of these results are doubtful; see the notes after them.", "values": {"sites": {"Sr": {"Vzz_1e21_V_per_m2": -5.08, "asymmetry": 0.08, "isotope": "87Sr", "quadrupole_coupling_size_MHz": 37.5, "highest_NQR_line_MHz": 6.24}, "Cu": {"Vzz_1e21_V_per_m2": 5.72, "asymmetry": 0.27, "Vzz_axis": "at 79° to its shortest bond (to Ga)", "isotope": "63Cu", "quadrupole_coupling_size_MHz": 30.4, "highest_NQR_line_MHz": 15.4}, "Ga": {"Vzz_1e21_V_per_m2": 4.2, "asymmetry": 0.67, "isotope": "69Ga", "quadrupole_coupling_size_MHz": 17.3, "highest_NQR_line_MHz": 9.3}}}, "structure": {"origin_choice": 2, "cell": {"a": 4.243, "b": 6.664, "c": 5.828}, "sites": [["Sr", "2a", 0.25, 0.25, 0.1137], ["Cu", "4e", 0.25, 0.0599, 0.5927], ["Ga", "2b", 0.25, 0.75, 0.3525]], "relaxed_in": "r²SCAN", "starting_structure": "a calculated one from the Alexandria database"}, "ground_state": {"method": "r²SCAN", "program": "dft", "energy_above_hull_meV_per_atom": 16, "magnetic_order": "none"}, "notes_on_the_results": {"notes": ["By Löwdin's projections, Cu's d orbitals hold 9.74 electrons, and dxy + dx²−y² − (dxz + dyz)/2 − dz² is −0.05, with z along the axis of Vzz. These counts move charge from anions to cations, so they compare only between sites with like neighbours, and to about 0.03 electron. A positive imbalance makes Vzz more positive, but uneven p orbitals, which aren't counted, often outweigh it.", "At Sr and Ga, a coarser mesh of k-points may change the gradient by up to a quarter, or by 0.04 × 10²¹ V/m² where it is small.", "The remaining notes are on the crystal's structure and ground state.", "The crystal lies 16 meV per atom above another structure of this formula, a measured one (COD 1524375) in space group R-3m."]}, "run_times": {"this_property": ["r²SCAN single point with electric field gradients, 2 runs (8 atoms): 12 s (1,120 k-points) and 23 s (2,340 k-points) on 16 vCPUs (AMD EPYC).", "r²SCAN single point (8 atoms, 540 k-points): 33 s on 4 vCPUs (AMD EPYC).", "Together these used 12 vCPU-minutes."]}}